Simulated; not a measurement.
{"formula": "CsCrGeTe3", "space_group": "P2_1/m", "property": "relaxed structure and formation energy", "method": {"name": "r²SCAN+rVV10", "program": "dft"}, "notes": ["A learned potential took the relaxation's first steps, and DFT finished it. No distortion of lower symmetry was looked for, except any that an order of spins or orbitals brings, so the crystal may be unstable against one.", "The values with spin–orbit coupling rest on a further run, with no atom moved and the spins started along c. All the others leave it out.", "The hull is built from a list of measured and predicted phases of these elements, in the same method. Most of those were relaxed by a learned potential and then loosely by DFT, which in a few left the potential's cell as it was.", "In our tests the cohesive energies of 22 transition metals missed by 0.4 eV per atom on average, and a compound carries its elements' errors in proportion.", "A label such as Te1 counts that element's sites, in the structure's order.", "Our list of phases has no other structure of this formula, so none was compared.", "Without a U, the gap in r²SCAN+rVV10 of a compound with moments on an open d shell can be several times too narrow.", "With spin–orbit coupling a gap in r²SCAN+rVV10 is usually too narrow, so it needn't be nearer the real one than the gap without.", "r²SCAN+rVV10 can choose the wrong magnetic order, or give one to a crystal that really has none."], "caution": "Some of these results are doubtful; see the notes after them.", "values": {"formation_energy_eV_per_atom": -0.597, "energy_above_hull_meV_per_atom": 14, "cohesive_energy_eV_per_atom": 3.28, "band_gap_eV": 0.67, "gap_is_direct": false, "least_direct_gap_eV": 0.77, "density_g_per_cm3": 5.31, "volume_Å3_per_atom": 33.39, "magnetic_order": "ferromagnetic", "kind_of_order_is_decided_in_this_method": false, "net_moment_μB_per_formula_unit": 3.0, "formation_energy_with_spin_orbit_eV_per_atom": -0.59, "band_gap_with_spin_orbit_eV": 0.52, "dimensions_of_bonding": 3, "is_polar": false, "nearest_neighbours_Å": {"Ge–Te": 2.65, "Cr–Te": 2.72, "Cs–Ge": 3.73}, "neighbours": {"Cs": "1 Ge at 3.73 Å, 7 Te (2 at 3.78, 3 at 3.87 and 2 at 3.92 Å) and 2 Cs at 4.08 Å", "Cr": "6 Te at 2.72 to 2.82 Å [CrTe₆ octahedron, angles 85 to 95°]", "Ge": "3 Te (1 at 2.65 and 2 at 2.80 Å), 2 Ge at 2.84 Å and 1 Cs at 3.73 Å", "Te1": "1 Ge at 2.65 Å, 2 Cr at 2.79 Å and 2 Cs at 3.87 Å", "Te2": "3 Cr (1 at 2.72 and 2 at 2.75 Å) and 2 Cs at 3.78 Å", "Te3": "2 Ge at 2.80 Å, 1 Cr at 2.82 Å and 3 Cs (1 at 3.87 and 2 at 3.92 Å)"}, "shortest_distances_of_other_pairs_Å": {"Cr–Ge": 3.84, "Cr–Cr": 3.98}, "lowest_mixture_of_other_formulas": [{"formula": "Cs3GeTe3", "space_group": "C2/c", "share_of_atoms": 0.34, "formation_energy_eV_per_atom": -1.011, "structure_is_from": "the Materials Project"}, {"formula": "CrGeTe3", "space_group": "R-3", "share_of_atoms": 0.312, "formation_energy_eV_per_atom": -0.301, "structure_is_from": "the Materials Project"}, {"formula": "CsCr5Te8", "space_group": "C2/m", "share_of_atoms": 0.292, "formation_energy_eV_per_atom": -0.591, "structure_is_from": "the Materials Project"}, {"formula": "Ge", "share_of_atoms": 0.056}], "energy_above_that_mixture_meV_per_atom": 14}, "structure": {"cell": {"a": 9.442, "b": 4.077, "c": 11.393, "beta": 113.97}, "sites": [["Cs", "2e", 0.2201, 0.25, 0.2659], ["Cr", "2e", 0.6307, 0.25, 0.1567], ["Ge", "2e", 0.1139, 0.25, 0.5477], ["Te", "2e", 0.1502, 0.25, 0.7913], ["Te", "2e", 0.5835, 0.25, 0.9052], ["Te", "2e", 0.6692, 0.25, 0.4156]], "relaxed_in": "r²SCAN+rVV10", "before_relaxation": {"source": "a calculated one from the Open Quantum Materials Database", "space_group": "P2_1/m", "cell": {"a": 9.518, "b": 4.125, "c": 11.503, "beta": 113.09}, "sites": [["Cs", "2e", 0.2192, 0.25, 0.2678], ["Cr", "2e", 0.6308, 0.25, 0.1543], ["Ge", "2e", 0.118, 0.25, 0.5541], ["Te", "2e", 0.1548, 0.25, 0.7985], ["Te", "2e", 0.5784, 0.25, 0.9043], ["Te", "2e", 0.6665, 0.25, 0.4101]]}}, "notes_on_the_results": {"notes": ["Through its 6 Te, Cr shares edges with 4 Cr and 2 Ge. Through its 3 Te, Ge shares edges with 2 Cr, and corners with 2 Ge (Ge–Te–Ge 94°). That count leaves out Cs.", "The formation energy is relative to bcc Cs, antiferromagnetic bcc Cr, diamond Ge and trigonal Te.", "The relaxed crystal is itself among the listed phases, one from OQMD.", "The magnetic order is undecided, since the lowest states are too close to rank with confidence.", "The gap depends on the order: in r²SCAN+rVV10 and on the same k-points, another state, with opposed spins and no net moment, has a gap that is 0.07 eV wider.", "The band gap is indirect, from a point near k = (0.08, 0.09, −0.11) to a point near k = (0.45, 0.26, −0.47). Both edges of the gap belong to the majority spin. The least direct gap within one spin lies at a point near k = (0, 0.09, 0.01). Here k is in the reciprocal axes of the conventional cell."], "on_the_method": {"known_error": "On compounds with a large volume per atom in our tests, it missed measured formation enthalpies by 0.06 eV per atom and volumes by 1.7% on average. Its competing phases and elements may have used any of our builds. Put on one zero, their energies agreed within 0.13 meV per atom in nine of ten, but about one magnetic run in fifty ended in another state."}}, "run_times": {"relaxation_and_ground_state": ["The learned potential PET-OMat, first guess at the structure, which DFT may not use (12 atoms): 12 s on 4 vCPUs (AMD EPYC).", "r²SCAN+rVV10 single point (12 atoms, 24 k-points, spin-polarised): 26 s on 4 vCPUs (Intel Xeon).", "r²SCAN+rVV10 single point, 17 runs (spin-polarised): from 9 s (24 atoms, 24 k-points, light settings) to 51 s (24 atoms, 60 k-points) on 16 vCPUs, summing to 6.0 min.", "r²SCAN+rVV10 relaxation (12 atoms, 48 k-points, spin-polarised, 6 steps): 21 s on 16 vCPUs (Intel Xeon).", "r²SCAN+rVV10 single point with band energies, 6 runs (12 atoms, spin-polarised): from 15 s (36 k-points, bands at 21 k-points) to 86 s (120 k-points, bands at 56 k-points) on 16 vCPUs, summing to 3.8 min.", "r²SCAN+rVV10+SOC single point with band energies, 2 runs (12 atoms, 36 k-points): 24 s (with a search for the band edges over many further k-points) and 85 s (bands at 21 k-points) on 16 vCPUs.", "Together these used 3.2 vCPU-hours."]}}